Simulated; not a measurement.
{"formula": "La2MgAl2", "space_group": "Cmmm", "property": "relaxed structure and formation energy", "method": {"name": "r²SCAN", "program": "dft", "known_error": "On alloys and other crystals with few anions or none in our tests, it missed measured formation enthalpies by 0.05 eV per atom and volumes by 1.5% on average. Its competing phases and elements may have used any of our builds. Put on one zero, their energies agreed within 0.13 meV per atom in nine of ten, but about one magnetic run in fifty ended in another state."}, "notes": ["The hull is built from a list of measured and predicted phases of these elements, in the same method. Most of those were relaxed by a learned potential and then loosely by DFT, which in a few left the potential's cell as it was.", "The states at the Fermi level are averaged over about 0.1 eV.", "The formation energy is relative to double hcp La, hcp Mg and fcc Al.", "Our list of phases has no other structure of this formula, so none was compared."], "caution": "Some of these results are doubtful; see the notes after them.", "values": {"formation_energy_eV_per_atom": -0.333, "energy_above_hull_meV_per_atom": 64, "cohesive_energy_eV_per_atom": 3.68, "band_gap_eV": 0.0, "states_at_fermi_level_per_eV_per_atom": 1.09, "unenhanced_sommerfeld_coefficient_mJ_per_K2_per_mol_of_atoms": 2.57, "density_g_per_cm3": 4.25, "volume_Å3_per_atom": 27.8, "magnetic_order": "ferromagnetic", "kind_of_order_is_decided_in_this_method": false, "net_moment_μB_per_formula_unit": 0.31, "dimensions_of_bonding": 3, "is_polar": false, "nearest_neighbours_Å": {"Al–Al": 2.68, "Mg–Al": 3.2, "La–Al": 3.26}, "neighbours": {"La": "6 Al (4 at 3.26 and 2 at 3.30 Å), 4 Mg at 3.58 Å and 3 La (1 at 3.88 and 2 at 3.90 Å)", "Mg": "2 Al at 3.20 Å (180° apart) and 8 La at 3.58 Å", "Al": "2 Al at 2.68 Å (117° apart), 1 Mg at 3.20 Å and 6 La (4 at 3.26 and 2 at 3.30 Å)"}, "shortest_distances_of_other_pairs_Å": {"Mg–Mg": 3.9}, "lowest_mixture_of_other_formulas": [{"formula": "LaAl", "space_group": "Cmcm", "share_of_atoms": 0.533, "formation_energy_eV_per_atom": -0.466, "structure_is_from": "the Materials Project"}, {"formula": "LaMg3", "space_group": "Fm-3m", "share_of_atoms": 0.267, "formation_energy_eV_per_atom": -0.152, "structure_is_from": "the Materials Project"}, {"formula": "LaAl2", "space_group": "Fd-3m", "share_of_atoms": 0.2, "formation_energy_eV_per_atom": -0.541, "structure_is_from": "the Materials Project"}], "energy_above_that_mixture_meV_per_atom": 64}, "structure": {"cell": {"a": 4.568, "b": 15.619, "c": 3.897}, "sites": [["La", "4i", 0, 0.1243, 0], ["Mg", "2c", 0.5, 0, 0.5], ["Al", "4j", 0, 0.2951, 0.5]], "relaxed_in": "r²SCAN", "before_relaxation": {"source": "a calculated one from the Alexandria database", "space_group": "Cmmm", "cell": {"a": 4.582, "b": 15.874, "c": 3.774}, "sites": [["La", "4i", 0, 0.1254, 0], ["Mg", "2c", 0.5, 0, 0.5], ["Al", "4j", 0, 0.2947, 0.5]]}}, "notes_on_the_results": {"notes": ["DFT reaches this structure both by itself and after a learned potential has taken the relaxation's first steps. No distortion of lower symmetry was looked for, except any that an order of spins or orbitals brings, so the crystal may be unstable against one.", "The magnetic order is undecided, since the lowest states are too close to rank with confidence. DFT often gives a metal weak moments that the real one lacks, so this one's may not be real."]}, "run_times": {"relaxation_and_ground_state": ["The learned potential PET-MAD, first guess at the structure, which DFT may not use (5 atoms): 13 s on 4 vCPUs (AMD EPYC).", "r²SCAN single point, 12 runs: from 7 s (5 atoms, 280 k-points, light settings) to 46 s (5 atoms, 280 k-points, spin-polarised, light settings) on 4 vCPUs (AMD EPYC), summing to 3.4 min.", "r²SCAN single point, 2 runs (10 atoms, 144 k-points, spin-polarised, light settings): 12 to 13 s each on 16 vCPUs (AMD EPYC).", "r²SCAN relaxation, 2 runs (5 atoms, spin-polarised): 11 s (256 k-points, 2 steps) and 24 s (280 k-points, 9 steps) on 16 vCPUs (AMD EPYC).", "r²SCAN relaxation, 2 runs (5 atoms, 120 k-points, spin-polarised, 4 steps): 19 to 27 s each on 4 vCPUs (AMD EPYC).", "r²SCAN single point with band energies (5 atoms, 640 k-points, bands at 286 k-points, spin-polarised): 16 s on 16 vCPUs (AMD EPYC).", "Together these used 38 vCPU-minutes."]}}